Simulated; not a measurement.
{"formula": "LaY2Se4", "space_group": "Cmcm", "property": "optical response and colour of a metal", "method": {"name": "r²SCAN+rVV10", "program": "dft", "known_error": "In our tests on 21 metals, its reflectance near 633 nm missed the measured one by 4 percentage points in the median, but by 19 to 28 in copper, TiN and AuAl₂, and in an earlier test by 38 in VN."}, "notes": ["The spectrum is that of independent particles, without local fields or spin–orbit coupling. The free electrons' damping isn't calculated, but taken as 0.1 eV. The transitions between bands are smeared by 0.1 eV, and their lifetimes, which would smooth peaks and dips, are left out.", "A reflectance is a flat surface's at normal incidence, and the colour is that of its mirror reflection in daylight. They and ε are means over polarisations. The film is free-standing and has that mean ε, and the sunlight is AM1.5G. The sphere is far smaller than the wavelength, and a value for a range is a mean over photon energy. The dip is the lowest clear local minimum from 390 to 750 nm, and its place is only rough.", "r²SCAN+rVV10 misplaces the f levels of La, so the transitions from or to them are unreliable.", "The lowest plasmon is taken as the first energy at which ε₁ rises through zero with an ε₂ under 2, or under 5 if that zero is sharp. The strongest peak of energy loss can lie far higher. Over 8 eV ε₁ often grazes zero, so the plasmon can be many eV wide, and another zero could have counted. Its energy hasn't been tested against measurement."], "structure": {"cell": {"a": 4.065, "b": 13.415, "c": 13.788}, "sites": [["La", "4c", 0, 0.1202, 0.25], ["Y", "8f", 0, 0.3687, 0.066], ["Se", "4a", 0, 0, 0], ["Se", "4c", 0, 0.4558, 0.25], ["Se", "8f", 0, 0.2726, 0.6198]], "relaxed_in": "r²SCAN+rVV10", "starting_structure": "a calculated one from the Alexandria database"}, "values": {"unscreened_plasma_energy_of_free_electrons_eV": 2.29, "least_unscreened_plasma_energy_over_polarisations_eV": 1.44, "polarisation_of_plasmon_and_onset": "along a", "lowest_plasmon_eV": 16.27, "interband_onset_eV": null, "reflectance_percent": {"450 nm": 21, "550 nm": 16, "633 nm": 14, "650 nm": 13}, "permittivity_at_633_nm": {"ε1": 4.4, "ε2": 1.3}, "dip_in_reflectance": {"wavelength_nm": 720, "reflectance_percent": 12}, "interband_ε2": {"0.5 eV": 12, "0.75 eV": 12, "1 eV": 6.1, "1.25 eV": 3.7, "1.5 eV": 2.2, "2 eV": 1.1, "3 eV": 0.47, "5 eV": 8.2}, "colour_CIELAB": {"L*": 47, "a*": 0, "b*": -10, "C*": 10}, "sunlight_absorbed_by_an_opaque_piece_percent": 74, "daylight_through_a_10_nm_film_percent": 85, "width_of_hyperbolic_range_eV": 0.16, "absorption_of_a_small_sphere_in_water_um2_per_um3": {"400 to 700 nm": 2.6, "700 to 1350 nm": 13}, "mean_interband_ε2_from_800_to_2500_nm": 7.3}, "ground_state": {"method": "r²SCAN+rVV10", "program": "dft", "energy_above_hull_meV_per_atom": 1, "magnetic_order": "none"}, "notes_on_the_results": {"notes": ["The free electrons' plasma energy is 2.29 eV (3.2 along a, 1.4 along b and 1.8 along c). The plasmon is given for light polarised along a, where the crystal conducts best. That polarisation's ε₁ first rises through zero at 1.29 eV, but with an ε₂ of 3.4 that is too damped to count as a plasmon. With such a loss a zero counts only if its width is under a fifth of its energy, and this one's width is 0.66 eV. The lowest zero that is sharp, or has little loss, is the plasmon at 16.27 eV. By axis, the lowest plasmons are: none under 8 eV (a zero at 1.29 eV is too damped) along a, 1.45 eV (a zero at 0.26 eV is too damped) along b and none under 8 eV (a zero at 0.69 eV is too damped) along c.", "Up to 8 eV, the mean ε₂ of the transitions between bands has local peaks of 16 at 0.6 eV and 10 at 4.0 eV. For light polarised along a, the ε₂ of the transitions between bands is already over 1 at 0.3 eV, the lowest energy that is looked at, so no onset is given. But it falls under 1 higher up. Counting only energies below 5 eV, it stays there longest from 2.46 eV, and that stretch ends at 3.23 eV. A clear window, in which it stays under 1 just above the plasmon, is looked for only where the plasmon lies under 5 eV.", "At 633 nm, depending on the polarisation, it reflects 12% along a, 13% along b and 17% along c, a contrast of 5 points.", "Between 0.5 and 5 eV, a small sphere of it in water absorbs with its most prominent peak at 1.35 eV, where its cross-section for each volume is 22 μm² per μm³ and ε is −2.3 + 2.8i for the polarisation that absorbs most. By 5 eV that cross-section has risen further, to 33. The sphere's plasmon needs ε₁ near −3.5 and a small ε₂.", "From 0.33 eV to 0.49 eV the crystal is hyperbolic: ε₁ is negative for one polarisation and positive for another, and in both larger in size than ε₂. The loss matters least at 0.40 eV, where ε is −52 + 21i along a, 23 + 13i along b and −14 + 8.9i along c. Its lower end is set by the positive ε₁, and just beyond it ε is 11 + 11i along b. Its upper end is set by the positive ε₁, and just beyond it ε is 27 + 27i along b."]}, "run_times": {"this_property": ["r²SCAN+rVV10 single point with independent-particle optics (14 atoms, 192 k-points, 246 bands, k·p interpolation between the k-points): 83 s on 16 vCPUs (AMD EPYC)."]}}